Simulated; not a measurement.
{"formula": "Li4ScF7", "space_group": "F-43m", "property": "spin–orbit splittings at the band edges", "method": {"name": "r²SCAN with spin–orbit coupling", "program": "dft", "known_error": "In our tests on 11 semiconductors with no atom heavier than tellurium, r²SCAN's split-off energies were typically 5% under the measured ones (in Carrier and Wei, arXiv:cond-mat/0403409), while its gaps are usually too narrow, and its spin splittings have had only one test against measurement (Sakano et al., arXiv:1205.3005)."}, "notes": ["The bands, and so the gap, were made self-consistent with spin–orbit coupling, with no atom moved.", "The remaining notes are on the crystal's structure and ground state.", "The gap of a halide in r²SCAN is typically 25 to 35% too narrow, by our tests."], "structure": {"cell": {"a": 8.393}, "sites": [["Li", "16e", 0.3745, 0.3745, 0.3745], ["Sc", "4a", 0, 0, 0], ["F", "4c", 0.25, 0.25, 0.25], ["F", "24f", 0.2422, 0, 0]], "relaxed_in": "r²SCAN", "starting_structure": "a calculated one, made by putting other elements into a structure from the Materials Project or the Crystallography Open Database and relaxing it with the learned potential PET-OMat"}, "values": {"r²SCAN_gap_without_the_coupling_eV": 7.76, "r²SCAN_gap_with_the_coupling_eV": 7.75, "valence_top_at": "Γ", "conduction_bottom_at": "X", "valence_spin_splitting_meV": 0, "conduction_spin_splitting_meV": 0, "conduction_spin_splitting_coefficient_α_eV_Å": "under 0.05"}, "ground_state": {"method": "r²SCAN", "program": "dft", "energy_above_hull_meV_per_atom": 21, "magnetic_order": "none"}, "notes_on_the_results": {"notes": ["Without the coupling, the valence edge at Γ is a threefold level. With it, the second pair of levels there lies under 1 meV lower than the first, and the third 21 meV lower. The closest fit to one threefold level has a split-off energy of 21 meV. That doesn't count as a value, since without the coupling another level lies only 233 meV beyond it, and may be among those pairs.", "Without the coupling, the conduction edge at X has three levels within 83 meV. With it, the second pair of levels there lies 76 meV higher than the first, and the third 95 meV higher. The closest fit to one threefold level has a split-off energy of 26 meV. That doesn't count as a value, since unrelated levels can fit so small an energy by chance.", "Spins at the valence edge: the band's two branches lie within 1 meV of each other. At Γ the level is fourfold, or nearly, so no one linear coefficient describes it.", "Spins at the conduction edge: the band's two branches lie within 1 meV of each other. Near X they have no splitting that is linear in k, or one with a coefficient under 0.05 eV Å. The fit gives about 0.005, which is too small to be resolved here."]}, "run_times": {"this_property": ["r²SCAN+SOC single point with band energies (12 atoms, 4×4×4 k-mesh, with a search for the band edges over many further k-points): 7 s on 16 vCPUs (AMD EPYC)."]}}